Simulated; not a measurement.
{"formula": "AmB4O8", "space_group": "C2/c", "property": "effective masses", "method": {"name": "r²SCAN without spin–orbit coupling or phonons, as the bare bands' conductivity masses, averaged over each edge's carriers at 300 K", "program": "The DFT code and BoltzTraP2 26.3.1"}, "notes": ["A carrier's mass is the harmonic mean over directions.", "The distance to the next band is the least at one k-point, among the states within 0.1 eV of the edge.", "A density-of-states mass is that of one band with both spins which would hold as many carriers.", "The moments are held in their order, which a real crystal may have lost at 300 K. Another order, even of nearly the same energy, can halve or double a heavy mass.", "Values are capped at 50 mₑ. A heavier mass is only rough, and the interpolation's noise can make it far too light.", "In reality an actinide's 5f bands are much changed by spin–orbit coupling and by correlation, which are left out, so the figures for any edge that is made of them are only a rough guide.", "Coordinates of k are in the reciprocal axes of the conventional cell.", "The remaining notes are on the crystal's structure and ground state.", "Nearly all the compounds of Am from which the hull is built are copies of like elements' compounds, so a missing competing phase is likelier than usual.", "A partly filled 5f shell has several states in r²SCAN, and a calculation can end in one that is up to 0.1 eV per atom above the lowest, with another gap and another ranking of the magnetic orders. In our tests against measurement, r²SCAN bound trivalent americium too weakly, by about 0.8 eV for each Am atom, and tetravalent by 0.4. So it can make americium divalent where it really isn't.", "r²SCAN puts the filled 5f levels of americium too high and the empty ones too low, so the real gap may be much wider than r²SCAN's, as it was by 1.5 to 2 eV in our tests of three dioxides.", "The ground state's two gaps alone don't show whether spin–orbit coupling has inverted the bands.", "With spin–orbit coupling a gap in r²SCAN is usually too narrow, unless the bands are inverted, so it needn't be nearer the real one than the gap without.", "r²SCAN can choose the wrong magnetic order, or give one to a crystal that really has none."], "caution": "Some of these results are doubtful; see the notes after them.", "structure": {"cell": {"a": 15.791, "b": 4.232, "c": 7.263, "beta": 113.63}, "sites": [["Am", "4e", 0, 0.1501, 0.25], ["B", "8f", 0.1404, 0.3096, 0.9984], ["B", "8f", 0.1947, 0.2004, 0.7053], ["O", "8f", 0.0518, 0.2232, 1.0011], ["O", "8f", 0.1317, 0.1959, 0.8039], ["O", "8f", 0.1538, 0.3542, 0.5138], ["O", "8f", 0.2167, 0.1409, 0.1691]], "relaxed_in": "r²SCAN", "starting_structure": "a guess, made by putting other elements into another crystal's structure, with its cell estimated from like compounds, by learned potentials and a fit to DFT's volumes"}, "values": {"electron_mass_mₑ": 15, "electron_masses_by_direction_mₑ": {"at 3° from c": 8.9, "along b": 13, "at 3° from the normal to the bc plane": "over 50"}, "electron_density_of_states_mass_mₑ": 11, "effective_density_of_conduction_states_at_300_K_per_cm3": 9.1e+20, "conduction_bottom_at": "near k = (0.08, 0.15, 0)", "distance_to_the_next_conduction_band_of_its_spin_eV": 0.0, "distance_to_the_conduction_bottom_of_the_other_spin_eV": 2.19, "hole_mass_mₑ": 6.7, "hole_masses_by_direction_mₑ": {"at 25° from [101]": 3.9, "along b": 9.0, "at 18° from [10−1]": 13}, "hole_density_of_states_mass_mₑ": 5.0, "effective_density_of_valence_states_at_300_K_per_cm3": 2.8e+20, "valence_top_at": "near k = (1, 0.31, 0)", "distance_to_the_next_valence_band_of_its_spin_eV": 0.0, "distance_to_the_valence_top_of_the_other_spin_eV": 0.35}, "ground_state": {"method": "r²SCAN", "program": "dft", "energy_above_hull_meV_per_atom": 16, "magnetic_order": "ferromagnetic", "kind_of_order_is_decided_in_this_method": false}, "notes_on_the_results": {"notes": ["Spin–orbit coupling, which is left out, takes much of r²SCAN's gap, so the real masses may be far from these, and even several times lighter.", "Electrons, whose edge lies at a point near k = (0.08, 0.15, 0): 8.87 mₑ at 3° from c, 13.0 along b and 66 at 3° from the normal to the bc plane, with a harmonic mean of 14.6. Their density-of-states mass, that of one band with both spins which would hold as many carriers as all their valleys do, is 11.0 mₑ. At the edge's own wavevector, the next band of its spin lies 0.18 eV higher. Among the states within 0.1 eV of the edge, that vertical distance falls to zero. The other spin's edge lies about 2.19 eV higher.", "HSE06 puts the conduction bottom near k = (1, 0.23, 0), so the electrons' masses may differ from these.", "HSE06 puts the valence top near k = (1, 0.23, 0), so the holes' masses may differ from these.", "The gap of these bands, 0.54 eV, is well under HSE06's, 1.86, so their edges may be other states than the real ones, or have other shapes.", "The remaining notes are on the crystal's structure and ground state.", "The ground state's moments on americium are the spins alone, without the orbital moments that spin–orbit coupling brings. The real moments on americium, and their order, may be quite different, or they may vanish.", "The magnetic order is undecided, since the lowest states are too close to rank with confidence.", "The gap depends on the order: in r²SCAN and on the same k-points, another state, with opposed spins and no net moment, has a gap that is 0.06 eV wider."], "on_the_method": {"known_error": "We have no test on magnets or on bands as narrow as its electrons' and holes', whose masses depend strongly on the functional, and whose real carriers often hop as small polarons."}}, "run_times": {"this_property": ["r²SCAN single point with band energies, 6 runs (26 atoms, 200 k-points, spin-polarised): from 35 s (bands at 1 k-point) to 2.4 min (bands at 295 k-points) on 16 vCPUs (Intel Xeon), summing to 9.8 min.", "BoltzTraP2, band interpolation and Boltzmann transport (26 atoms, 12 bands, 438 irreducible k-points): 10 s on 4 vCPUs (AMD EPYC).", "Together these used 2.6 vCPU-hours."]}}